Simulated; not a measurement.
{"formula": "HfTi2Pd4Sb4", "space_group": "I-42m", "property": "surface energy and band edges", "of": {"face": "(1 0 1)", "terminations": ["half a plane of Sb, with Pd at 0.71 Å beneath it as cut", "half a plane of Sb, with Pd at 0.71 Å beneath it as cut"]}, "method": {"name": "r²SCAN on a slab, with HSE06 for the band edges that are marked so", "program": "dft", "known_error": "In our tests on ten faces, ionisation energies were on average 0.4 eV off in HSE06 and 0.8 in r²SCAN, and up to 1.1 and 1.7 too low (MgO), and seven faces' affinities 0.3 and 0.4 eV off on average, and up to 0.9 and 1.2; the surface energy is untested."}, "notes": ["The band edges given are the crystal's own.", "The surface stress is rough: in our test on one face of a metal, it went from 0.8 to 1.9 N/m with the mesh and the thickness.", "The cut leaves half of one plane on each side, and a face that ends in a whole plane can have very different values.", "The cut breaks 9.3 Pd–Sb (2.64 to 2.73 Å), 7.0 Ti–Sb (3.07 to 3.12 Å), 4.7 Ti–Pd (2.64 Å) and 2.3 Hf–Sb (3.12 Å) bonds per nm², for the two new faces together.", "The slab's two sides end in the same planes, but their atoms may lie differently, so its energy and stress are their means, and any pair of numbers has one for each.", "The slab is bare and stoichiometric. A learned potential (PET-OMat) chose its cut and starting positions, from which r²SCAN relaxed it, with its middle held. A reconstruction may have been missed.", "The values leave out spin–orbit coupling."], "caution": "Some of these results are doubtful; see the notes after them.", "structure": {"cell": {"a": 6.233, "c": 12.271}, "sites": [["Hf", "2a", 0, 0, 0], ["Ti", "4d", 0, 0.5, 0.25], ["Pd", "8i", 0.2405, 0.2405, 0.1317], ["Sb", "4c", 0, 0.5, 0], ["Sb", "4e", 0, 0, 0.2608]], "relaxed_in": "r²SCAN", "starting_structure": "a calculated one from the Open Quantum Materials Database", "slab": {"atoms": 66, "thickness_A": 16.7, "surface_cell": {"a": 7.55, "b": 11.61, "gamma": 102.0}}}, "values": {"mean_surface_energy_J_per_m2": 1.29, "ionisation_energy_eV": [4.68, 4.77], "electron_affinity_eV": [3.91, 4.0], "ionisation_energy_hse06_eV": [4.77, 4.89], "electron_affinity_hse06_eV": [3.8, 3.92], "work_function_eV": [4.4, 4.5], "mean_tensile_surface_stress_averaged_over_directions_N_per_m": 1.2, "outer_atoms_move_out_from_slab_middle_A": [{"Sb": -0.18}, {"Sb": -0.2}]}, "ground_state": {"method": "r²SCAN", "program": "dft", "energy_above_hull_meV_per_atom": 5, "magnetic_order": "none"}, "notes_on_the_results": {"notes": ["The slab has next to no gap, because its faces have states of their own or charge passes between them. Moments or a larger reconstruction could open a gap and lower the energy.", "HSE06 was run on a mesh that is coarse for a slab with no gap, so its band edges are less sure.", "Another cut of this face gives 1.3 J/m², as the mean of its two sides.", "Another cut of this face gives 1.31 J/m².", "The remaining notes are on the crystal's structure and ground state.", "Without spin–orbit coupling, a narrow gap in r²SCAN of a compound of Sb, Te, Hg or Tl can be too wide as well as too narrow."]}, "run_times": {"this_property": ["The learned potential PET-OMat, first guess at the structure, which DFT may not use (11 atoms): 7 s on 4 vCPUs (AMD EPYC).", "The learned potential PET-OMat, screening and relaxations of candidate slabs, 4 runs (at most 128 atoms): from 51 s (1 face) to 5.5 min (12 faces) on 16 vCPUs (AMD EPYC), summing to 8.7 min.", "r²SCAN single point, 38 runs: from 25 s (22 atoms, 12 k-points, cell with vacuum) to 27 min (110 atoms, 32 k-points, cell with vacuum) on 16 vCPUs, summing to 2.6 h.", "r²SCAN single point, 4 runs: from 52 s (11 atoms, 150 k-points) to 2.0 min (33 atoms, 9 k-points, cell with vacuum) on 4 vCPUs (Intel Xeon), summing to 5.2 min.", "r²SCAN relaxation in a fixed cell, 18 runs (cell with vacuum): from 37 s (33 atoms, 25 k-points, 5 steps) to 18 min (110 atoms, 15 k-points, 6 steps) on 16 vCPUs, summing to 75 min.", "HSE06 single point with band energies (11 atoms, 75 k-points, bands at 4 k-points): 75 s on 16 vCPUs (Intel Xeon).", "r²SCAN single point with band energies (11 atoms, 75 k-points, bands at 1 k-point): 16 s on 4 vCPUs (Intel Xeon).", "r²SCAN single point with band energies, 2 runs (66 atoms, cell with vacuum): 3.7 min (36 k-points, bands at 14 k-points) and 9.2 min (40 k-points, bands at 17 k-points) on 16 vCPUs.", "HSE06 single point, 6 runs (cell with vacuum): from 4.0 min (44 atoms, 6 k-points) to 25 min (66 atoms, 6 k-points) on 16 vCPUs, summing to 68 min.", "Together these used 86 vCPU-hours.", "These runs were for 7 cuts of its faces together."]}}